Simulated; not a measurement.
{"formula": "NdGaO3", "space_group": "Pnma", "property": "relaxed structure and ground state", "method": {"name": "RPBE", "program": "our DFT code", "in_general": "The crystal is relaxed with density functional theory in our DFT code, a plane-wave PAW code, using RPBE, a GGA functional, with spin. DFT starts from a learned potential's guess (PET-MAD or PET-OMat) where that lies near the starting structure, and from the starting structure too where the guess goes far. A few collinear magnetic orders are tried wherever a moment survives, and the relaxation keeps the starting symmetry unless such an order lowers it. All this is at 0 K, for perfectly ordered crystals, without zero-point energy, spin–orbit coupling, a Hubbard U or long-range dispersion forces.", "caveats": ["Holding 4f in the core can leave false steps in formation energy against La and Lu, which keep it in the valence. We haven't measured them in RPBE. A frozen 4f shell overstates the lanthanides' contraction. In our r²SCAN tests against measured cells, insulators' volumes were typically 2% too large with Pr or Nd and 1 to 2% too small with Dy to Tm, against 0.5% too large with Y, La or Lu.", "Our PAW files hold the 4f electrons of Nd in the core, as those of a trivalent ion, so its 4f moments and levels are left out unless a method treats that shell by name."]}, "notes": ["Nd is calculated as trivalent, with its 4f electrons held in the core, so their moment and levels are left out. Its PAW file is pslibrary's, regenerated by Quantum ESPRESSO 7.5's atomic code with an added f projector that was set by agreement with VASP.", "Holding 4f in the core can leave false steps in formation energy against La and Lu, which keep it in the valence. We haven't measured them in RPBE. A frozen 4f shell overstates the lanthanides' contraction. In our r²SCAN tests against measured cells, insulators' volumes were typically 2% too large with Pr or Nd and 1 to 2% too small with Dy to Tm, against 0.5% too large with Y, La or Lu."], "structure": {"cell": {"a": 5.682, "b": 7.874, "c": 5.51}, "sites": [["Nd", "4c", 0.0544, 0.25, 0.486], ["Ga", "4a", 0, 0, 0], ["O", "4c", 0.4756, 0.25, 0.5894], ["O", "8d", 0.2052, 0.5476, 0.7075]], "relaxed_in": "RPBE", "starting_structure": "a measured one from the Crystallography Open Database", "before_relaxation": {"space_group": "Pnma", "cell": {"a": 5.495, "b": 7.687, "c": 5.418}, "sites": [["Nd", "4c", 0.0427, 0.25, 0.4909], ["Ga", "4a", 0, 0, 0], ["O", "4c", 0.4819, 0.25, 0.5803], ["O", "8d", 0.2092, 0.5426, 0.7098]]}}, "values": {"volume_Å3_per_atom": 12.33, "density_g_per_cm3": 7.06, "formation_energy_eV_per_atom": -2.416, "band_gap_eV": 3.24, "least_direct_gap_eV": 3.33, "magnetic_order_without_4f_moments": "none"}, "measured": ["Measured at an unlisted temperature: a = 5.495 Å, b = 7.687 Å and c = 5.418 Å (Vasylechko et al., Journal of Alloys and Compounds 297, 46, 2000; COD 1522094). The relaxed volume is 7.7% larger. In the measured cell, the relaxed fractional coordinates put every atom within 0.07 Å of its measured place."], "notes_on_the_results": {"notes": ["Relaxed NdGaO₃: space group Pnma, 20 atoms in the primitive cell, 12.33 Å³ per atom, 7.06 g/cm³", "Neighbours: Nd has 8 O at 2.38 to 2.78 Å [1 more O at 3.20 Å]. Ga has 6 O (2 at 2.02, 2 at 2.03 and 2 at 2.06 Å) [GaO₆ octahedron]. O1 has 2 Ga at 2.03 Å (151° apart) and 2 Nd at 2.38 and 2.46 Å. O2 has 2 Ga at 2.02 and 2.06 Å (151° apart) and 3 Nd (1 at 2.42, 1 at 2.60 and 1 at 2.78 Å). The shortest Nd–Ga distance is 3.21 Å, Nd–Nd 3.85 Å and Ga–Ga 3.94 Å.", "Formation energy: −2.416 eV per atom, from double hcp Nd (space group P6_3/mmc), α-Ga (space group Cmce) and O₂ molecules.", "Magnetism: no moments survive from a start with parallel spins. Nd's 4f moment is left out, since its 4f electrons are held in the core.", "Band gap (RPBE): 3.24 eV, indirect, from the zone-boundary point k = (0.5, 0, 0.5) to Γ. The least direct gap is 3.33 eV, at Γ. Here k is in the reciprocal axes of the conventional cell."]}, "run_times": {"this_calculation": ["The learned potential PET-OMat, first guess at the structure, which DFT may not use (20 atoms): 8 s on 4 vCPUs (AMD EPYC).", "Our DFT code, RPBE single point, 2 runs (20 atoms): 23 s (150 k-points) and 25 s (36 k-points, spin-polarised) on 4 vCPUs.", "Our DFT code, RPBE relaxation (20 atoms, 36 k-points, 8 steps): 61 s on 4 vCPUs (Intel Xeon).", "Our DFT code, RPBE single point with band energies, 2 runs (20 atoms, 36 k-points): 11 s (bands at 8 k-points) and 34 s (bands at 71 k-points) on 4 vCPUs (Intel Xeon).", "Together these used 11 vCPU-minutes."]}}